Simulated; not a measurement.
{"formula": "EuTe", "space_group": "Fm-3m", "property": "the elastic constants, and the bulk, shear and Young's moduli", "method": {"name": "small strains, starting from the crystal as relaxed in RPBE", "program": "our DFT code", "run_in": "RPBE", "as_run": ["Our DFT code strained the relaxed crystal, in RPBE."], "in_general": "The cell is strained slightly along each independent direction, its atoms are relaxed, and the elastic constants are read from the stresses, in the ground state's own method and magnetic order. The moduli are Hill's means for a dense polycrystal at 0 K. They say how a perfect crystal gives at first, and nothing of when it yields or breaks. Our DFT code, VASP or ABINIT gives the forces and stresses, and our own scripts fit the constants to them. Outside our DFT code they also relax the atoms, and they correct VASP's stress for its cutoff.", "caveats": ["The ground state's runs didn't search the filling of the open d or f shell, so a state of lower energy, perhaps with a gap, may have been missed."]}, "notes": ["Our DFT code strained the relaxed crystal, in RPBE."], "values": {"bulk_modulus_in_GPa": 28, "shear_modulus_in_GPa": 21, "Young's_modulus_in_GPa": 50}, "structure": {"cell": {"a": 6.658}, "sites": [["Eu", "4a", 0, 0, 0], ["Te", "4b", 0.5, 0.5, 0.5]], "relaxed_in": "RPBE", "starting_structure": "a measured one from the Crystallography Open Database"}, "notes_on_the_results": {"notes": ["Elastic constants in GPa (atoms relaxed under strains of about 2%): C₁₁ = 73.1, C₁₂ = 5.8, C₄₄ = 15.1.", "A polycrystal, by Hill's mean: bulk modulus 28.2 GPa, shear modulus 20.9 GPa, Young's modulus 50.3 GPa, Poisson's ratio 0.20."]}, "run_times": {"this_calculation": ["Our DFT code, RPBE relaxation in a fixed cell for the elastic constants, 2 runs (2 atoms, 17×17×17 k-mesh, spin-polarised, 1 step): 60 to 89 s each on 16 vCPUs (Intel Xeon).", "Our DFT code, RPBE relaxation in a fixed cell for the elastic constants (2 atoms, 17×17×17 k-mesh, spin-polarised, 1 step): 18 s on 4 vCPUs (Intel Xeon).", "Together these used 41 vCPU-minutes."]}}